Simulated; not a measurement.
{"formula": "PbMnCl5", "space_group": "C2/c", "property": "band gap", "method": {"name": "HSE06, without phonons or spin–orbit coupling, but for the values that name the coupling", "program": "dft", "known_error": "In our tests on 44 magnetic insulators of 3d metals, HSE06 missed the measured gap, mostly an edge of absorption, by 0.7 eV on average, and was usually too wide."}, "notes": ["That is with the moments along c, and is only an estimate, since a magnet's band edges may be other states in the two methods.", "Coordinates of k are in the reciprocal axes of the conventional cell.", "The remaining notes are on the crystal's structure and ground state.", "r²SCAN+U+rVV10 can choose the wrong magnetic order, or give one to a crystal that really has none."], "values": {"band_gap_eV": 2.04, "gap_type": "indirect", "valence_top_at": "Γ", "conduction_bottom_at": "zone-boundary point k = (0, 1, 0)", "least_direct_gap_eV": 2.18, "least_direct_gap_at": "Γ", "band_gap_with_spin_orbit_eV": 2.01, "sizes_of_the_largest_moments_within_atomic_spheres_μB": {"Mn": 3.7}}, "structure": {"cell": {"a": 8.952, "b": 9.141, "c": 9.584, "beta": 109.55}, "sites": [["Pb", "4e", 0, 0.067, 0.25], ["Mn", "4c", 0.25, 0.25, 0], ["Cl", "4e", 0, 0.761, 0.25], ["Cl", "8f", 0.0879, 0.3326, 0.1203], ["Cl", "8f", 0.2072, 0.0087, 0.0536]], "relaxed_in": "r²SCAN+U+rVV10 (U = 1.7 eV on Mn)", "starting_structure": "a calculated one from the Alexandria database"}, "ground_state": {"method": "r²SCAN+U+rVV10", "program": "dft", "energy_above_hull_meV_per_atom": 49, "band_gap_eV": 1.16, "band_gap_with_spin_orbit_eV": 1.13, "magnetic_order": "antiferromagnetic"}, "notes_on_the_results": {"notes": ["The gap with spin–orbit coupling is HSE06's, less the 0.03 eV that the coupling takes from the gap in r²SCAN+U+rVV10 on this structure."]}, "run_times": {"this_property": ["HSE06 single point with band energies (14 atoms, 30 k-points, bands at 4 k-points, spin-polarised): 50 s on 16 vCPUs (Intel Xeon)."]}}